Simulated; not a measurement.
{"material": "amorphous Fe₄₅Co₃₅B₁₅Zr₅", "nominal_atomic_percent": {"B": 15.0, "Co": 35.0, "Fe": 45.0, "Zr": 5.0}, "how_its_cells_were_made": "The learned potential PET-OMat-S 1.0 cooled 4 melts of about 100 atoms (starting temperature 2600 to 3000 K) at 71 to 83 K/ps, with its pressure corrected to DFT's, to 45% of their starting temperature, and then to 300 K in a few ps. VASP, in r²SCAN at one k-point, with collinear spin from a ferromagnetic start, then relaxed each glass's atoms and volume at 0 K. So fast a quench leaves more disorder than a real glass has, and the composition may really crystallise or unmix.", "cell": "Number 4 of 4. One cell's values scatter about the glass's.", "atoms_in_the_cell": {"B": 15, "Co": 35, "Fe": 45, "Zr": 5}, "structure": {"method": "A learned potential's quench, relaxed in r²SCAN by VASP.", "cubic_cell_side_angstrom": 10.35, "positions_angstrom": {"B": [[7.08, 7.56, 4.75], [7.66, 7.37, 8.86], [2.21, 1.49, 8.57], [3.73, 9.54, 5.47], [3.27, 7.08, 8.42], [9.89, 0.22, 3.77], [4.14, 3.02, 1.67], [6.42, 0.15, 3.75], [1.19, 6.86, 3.44], [8.13, 10.19, 7.66], [2.78, 4.83, 0.59], [3.78, 4.31, 5.84], [4.23, 1.71, 0.51], [4.07, 6.05, 5.55], [0.91, 3.99, 3.78]], "Co": [[2.95, 1.43, 2.32], [7.08, 0.59, 5.91], [0.44, 6.87, 10.03], [10.07, 7.63, 5.91], [8.66, 8.33, 0.27], [2.45, 9.16, 1.98], [6.85, 1.38, 8.14], [0.34, 3.5, 5.84], [4.49, 7.72, 1.75], [6.27, 1.49, 10.34], [5.26, 6.47, 3.89], [3.73, 7.82, 6.59], [9.05, 9.45, 2.18], [4.4, 5.45, 7.71], [0.54, 9.34, 10.23], [1.37, 7.74, 7.96], [0.38, 5.32, 2.25], [6.62, 6.04, 1.86], [9.2, 3.88, 3.9], [1.73, 9.15, 6.08], [6.96, 4.6, 3.65], [8.06, 5.96, 5.52], [2.44, 6.45, 1.79], [4.31, 1.43, 8.81], [7.1, 5.64, 7.84], [5.68, 9.0, 5.07], [2.38, 3.8, 2.35], [9.42, 8.53, 8.41], [6.95, 9.34, 9.06], [9.55, 9.88, 6.21], [6.71, 2.35, 4.26], [5.77, 4.6, 5.68], [0.35, 1.63, 10.01], [4.61, 0.93, 4.68], [0.32, 5.66, 4.88]], "Fe": [[4.58, 3.41, 3.8], [6.81, 9.95, 1.28], [4.23, 6.32, 10.19], [2.14, 5.71, 6.59], [5.87, 3.53, 8.24], [2.21, 5.32, 9.01], [5.86, 6.88, 6.21], [8.61, 6.05, 10.31], [0.54, 8.78, 4.0], [0.24, 2.95, 1.67], [8.72, 0.34, 9.86], [0.73, 3.17, 8.14], [4.47, 5.14, 2.0], [2.56, 2.85, 5.05], [0.42, 4.54, 10.32], [6.4, 7.71, 0.35], [0.84, 1.18, 5.95], [4.5, 9.61, 3.05], [7.69, 8.25, 6.77], [8.99, 1.6, 4.95], [8.21, 9.35, 4.4], [2.62, 5.33, 4.13], [5.41, 1.36, 2.31], [6.24, 3.48, 1.56], [3.07, 0.89, 6.66], [2.36, 2.83, 10.29], [4.43, 3.82, 10.01], [5.43, 7.61, 8.45], [5.11, 2.39, 6.35], [0.73, 1.95, 3.68], [8.51, 4.46, 1.69], [0.51, 7.88, 1.73], [2.49, 0.38, 0.06], [6.62, 8.29, 2.86], [4.67, 9.71, 0.07], [0.77, 0.05, 8.13], [3.06, 7.78, 4.18], [0.64, 0.36, 1.87], [5.27, 10.04, 7.25], [2.59, 8.02, 10.24], [6.37, 5.24, 9.97], [3.14, 3.29, 7.69], [9.29, 1.53, 7.6], [3.1, 9.43, 8.34], [2.32, 0.11, 4.15]], "Zr": [[9.76, 5.8, 7.76], [7.93, 3.49, 6.41], [8.29, 1.63, 2.24], [8.41, 3.22, 9.63], [8.88, 6.82, 3.22]]}}, "density": {"method": "The volume that VASP's r²SCAN gave after the learned potential's quench.", "known_error": "Against 31 measured amorphous metals it was 3% high on average, and its root-mean-square error in a change was 9%.", "g_per_cm3": 7.78}}